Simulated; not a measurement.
{"formula": "Pb2(BO3)Br", "space_group": "P321", "property": "band gap", "method": {"name": "HSE06, without phonons or spin–orbit coupling, but for the values that name the coupling", "program": "dft", "known_error": "In our tests on ten halides of Tl or Pb, HSE06 without spin–orbit coupling missed the measured gap by 0.3 eV on average, either way."}, "notes": ["HSE06's band edges were sought on its k-mesh, at points where the ground state's bands lie at or near their edges, and where its own levels pointed to a narrower gap. So a place that symmetry doesn't fix is usually taken from those bands, and is only rough.", "The change that spin–orbit coupling makes to the gap is from HSE06 made self-consistent with it.", "In our tests on five halides of Tl or Pb, HSE06's gap with the coupling was 0.4 to 1.0 eV narrower than the measured one.", "Coordinates of k are in the reciprocal axes of the conventional cell."], "structure": {"cell": {"a": 4.99, "c": 6.79}, "sites": [["Pb", "2d", "1/3", "2/3", 0.21], ["B", "1a", 0, 0, 0], ["O", "3e", 0.7238, 0, 0], ["Br", "1b", 0, 0, 0.5]], "relaxed_in": "r²SCAN", "starting_structure": "a calculated one from the Open Quantum Materials Database"}, "values": {"band_gap_eV": 4.28, "gap_type": "indirect", "valence_top_at": "near k = (0.39, 0, 0.31)", "conduction_bottom_at": "M", "least_direct_gap_eV": 4.4, "least_direct_gap_at": "M", "band_gap_with_spin_orbit_eV": 3.91, "least_direct_gap_with_spin_orbit_eV": 4.01}, "measured": ["Measured: band gap 3.33 eV (UV absorption edge)."], "ground_state": {"method": "r²SCAN", "program": "dft", "energy_above_hull_meV_per_atom": 0, "band_gap_eV": 3.7, "band_gap_with_spin_orbit_eV": 3.33, "magnetic_order": "none"}, "run_times": {"this_property": ["HSE06 single point with band energies, 2 runs (7 atoms, 36 k-points): 9 s (bands at 1 k-point) and 41 s (bands at 3 k-points) on 16 vCPUs (AMD EPYC).", "HSE06+SOC single point with band energies (7 atoms, 36 k-points, bands at 3 k-points): 58 s on 16 vCPUs (AMD EPYC).", "Together these used 29 vCPU-minutes."]}}